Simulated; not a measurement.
{"formula": "Sc6Zr2O", "space_group": "C2/m", "property": "relaxed structure and formation energy", "method": {"name": "r²SCAN", "program": "dft", "known_error": "On alloys and other crystals with few anions or none in our tests, it missed measured formation enthalpies by 0.05 eV per atom and volumes by 1.5% on average. Its competing phases and elements may have used one too. Put on one zero, their energies agreed within 0.13 meV per atom in nine of ten, but about one magnetic run in fifty ended in another state."}, "notes": ["A learned potential took the relaxation's first steps, and DFT finished it. No distortion of lower symmetry was looked for, except any that an order of spins or orbitals brings, so the crystal may be unstable against one.", "The hull is built from a list of measured and predicted phases of these elements, in the same method. Most of those were relaxed by a learned potential and then loosely by DFT, which in a few left the potential's cell as it was.", "In our tests the cohesive energies of 22 transition metals missed by 0.4 eV per atom on average, and a compound carries its elements' errors in proportion.", "The states at the Fermi level are averaged over about 0.1 eV.", "A label such as Sc1 counts that element's sites, in the structure's order.", "The formation energy is relative to hcp Sc (ferromagnetic in r²SCAN, unlike the real metal; the moments lower it by about 40 meV per atom), ω-Zr (lower in r²SCAN than its usual form) and O₂ molecules.", "Our list of phases has no other structure of this formula, so none was compared."], "caution": "Some of these results are doubtful; see the notes after them.", "structure": {"cell": {"a": 11.775, "b": 3.207, "c": 10.168, "beta": 90.94}, "sites": [["Sc", "4i", 0.1676, 0, 0.1257], ["Sc", "4i", 0.4378, 0, 0.6221], ["Sc", "4i", 0.4341, 0, 0.1256], ["Zr", "4i", 0.1765, 0, 0.6227], ["O", "2a", 0, 0, 0]], "relaxed_in": "r²SCAN", "before_relaxation": {"source": "a calculated one from the Alexandria database", "space_group": "C2/m", "cell": {"a": 11.8, "b": 3.209, "c": 10.16, "beta": 92.61}, "sites": [["Sc", "4i", 0.1738, 0, 0.1289], ["Sc", "4i", 0.4339, 0, 0.6181], ["Sc", "4i", 0.4375, 0, 0.1237], ["Zr", "4i", 0.1726, 0, 0.6342], ["O", "2a", 0, 0, 0]]}}, "values": {"formation_energy_eV_per_atom": -0.66, "energy_above_hull_meV_per_atom": 59, "cohesive_energy_eV_per_atom": 4.93, "band_gap_eV": 0.0, "states_at_fermi_level_per_eV_per_atom": 1.09, "unenhanced_sommerfeld_coefficient_mJ_per_K2_per_mol_of_atoms": 2.57, "density_g_per_cm3": 4.05, "volume_Å3_per_atom": 21.33, "magnetic_order": "antiferromagnetic", "kind_of_order_is_decided_in_this_method": true, "net_moment_μB_per_formula_unit": 0.0, "dimensions_of_bonding": 3, "is_polar": false, "nearest_neighbours_Å": {"Sc–O": 2.2, "Sc–Sc": 2.9, "Sc–Zr": 3.08}, "neighbours": {"Sc1": "1 O at 2.33 Å, 11 Sc at 3.14 to 3.61 Å and 2 Zr at 3.51 Å", "Sc2": "6 Sc at 2.90 to 3.29 Å and 5 Zr (1 at 3.08 and 4 at 3.24 Å)", "Sc3": "2 O at 2.20 Å (94° apart), 9 Sc at 2.95 to 3.23 Å and 2 Zr at 3.31 Å", "Zr": "9 Sc at 3.08 to 3.51 Å and 4 Zr (2 at 3.21 and 2 at 3.45 Å)", "O": "6 Sc (4 at 2.20 and 2 at 2.33 Å) [OSc₆ octahedron, angles 86 to 94°]"}, "lowest_mixture_of_other_formulas": [{"formula": "Sc", "share_of_atoms": 0.565}, {"formula": "ScZr8", "space_group": "P6/mmm", "share_of_atoms": 0.25, "formation_energy_eV_per_atom": -0.02, "structure_is_by_analogy": true}, {"formula": "Sc2O3", "space_group": "Ia-3", "share_of_atoms": 0.185, "formation_energy_eV_per_atom": -3.857, "structure_is_from": "the Materials Project"}], "energy_above_that_mixture_meV_per_atom": 59}, "notes_on_the_results": {"notes": ["The relaxed crystal is itself among the listed phases, one from Alexandria.", "DFT often gives a metal weak moments that the real one lacks, so this one's may not be real."]}, "run_times": {"relaxation_and_ground_state": ["The learned potential PET-MAD, first guess at the structure, which DFT may not use (9 atoms): 13 s on 4 vCPUs (Intel Xeon).", "r²SCAN single point, 2 runs (9 atoms): 8 s (180 k-points, light settings) and 20 s (60 k-points, spin-polarised) on 4 vCPUs (AMD EPYC).", "r²SCAN single point, 16 runs (spin-polarised): from 10 s (9 atoms, 180 k-points, light settings) to 93 s (36 atoms, 60 k-points, light settings) on 16 vCPUs (AMD EPYC), summing to 8.7 min.", "r²SCAN relaxation, 3 runs (spin-polarised): from 41 s (9 atoms, 192 k-points, 7 steps) to 59 s (9 atoms, 450 k-points, 5 steps) on 16 vCPUs (AMD EPYC), summing to 2.6 min.", "r²SCAN single point with band energies (18 atoms, 225 k-points, bands at 180 k-points, spin-polarised): 56 s on 16 vCPUs (AMD EPYC).", "Together these used 3.3 vCPU-hours."]}}